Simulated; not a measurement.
{"material": "Fm-3m TaN(100) on P-6m2 NbN(10-10)", "family": "joints between two conductors", "design": {"substrate": "NbN P-6m2", "film": "TaN Fm-3m", "fit": 1}, "method": "One abrupt interface between two stoichiometric slabs in vacuum, at 0 K, with the film strained to the substrate. Indices are on the axes of each space group's standard setting. Each crystal was relaxed beforehand in r²SCAN+rVV10 in VASP. The learned potential PET-MAD ranked its faces and endings, and with D3 chose the arrangement, and but for magnetic metals and some other magnets set the film's thinning and inner displacements and each slab's far face, which DFT holds as they are. r²SCAN+rVV10 in our DFT code (PAW, 480 eV, dipole correction) relaxed up to 6 Å on each side of the interface, and the same atoms of each slab alone, for up to three pairs of endings. The values are those of the pair with the highest work of separation less the cost of its two cuts, which is the potential's less what the bare slabs gain in DFT.", "check_against_measurements": {"summary": "The works were compared with published values for 30 pairs. The 6 pairs of solid elements, whose values rest on estimated surface energies, were 0.27 J/m² off (root mean square), but the 24 of a metal on a carbide, nitride or boride, mostly measured as liquid drops and then raised by 28% (the median by which the solid metals' calculated surface energies exceed their liquids' measured surface tensions), were 1.3 J/m² too high on average, and their differences hardly beat predicting none (1.15 against 1.26 J/m²). The work functions of 41 faces, nearly all of elements, were 0.31 eV off, and 0.11 eV too low on average. Works between other compounds, and the distance, are unchecked. About a fifth of the library was added after this comparison: most of its magnets, ordered alloys and semimetals, every crystal of over 24 atoms, and those with Pr, Nd or a noble gas.", "properties": {"work of separation": {"bar": "missed, with an error in a change of 1.18 J/m², against a bar of 0.45 and 1.44 for predicting no change", "least_change_taken_as_resolved": "1.45 J/m²"}, "contact potential": {"bar": "missed, with an error in a change of 0.41 eV, against a bar of 0.30 and 0.82 for predicting no change", "least_change_taken_as_resolved": "0.45 eV"}}}, "warnings": ["Nothing tests how far the two crystals would react in time, or whether this interface could be grown. Other faces, endings or oxygen contents can give very different values."], "substrate": {"formula": "NbN", "space_group": "P-6m2", "lattice_lengths_A": [2.948, 2.948, 2.873], "face": "(10-10)", "cells_in_the_ending": 1, "outer_planes_before_relaxing": "N, Nb at 0.9 Å, N at 2.6 Å", "on_the_relaxed_bare_face": "each element's outermost atom lies at a depth of 0.0 Å for N and 0.6 Å for Nb", "bare_work_function_eV": 5.61}, "film": {"formula": "TaN", "space_group": "Fm-3m", "lattice_lengths_A": [4.389, 4.389, 4.389], "face": "(100)", "cells_in_the_ending": 1, "outer_planes_before_relaxing": "TaN, TaN at 2.2 Å", "on_the_relaxed_bare_face": "each element's outermost atom lies at a depth of 0.0 Å for N and 0.4 Å for Ta", "note": "The lattice lengths are the unstrained crystal's, and the bare levels the strained film's.", "bare_work_function_eV": 3.08}, "fit": "8 cells of TaN(100) on 9 of NbN(10-10), with [010] along [0001], in 76.2 Å² and 186 atoms; the film is strained by +0.8% and −1.8% in the plane and +0.5% along its normal", "values": {"work_of_separation_J_per_m2": 2.59, "shortest_distance_across_A": 1.91, "contact_potential_eV": -2.53}, "standard_errors": {}, "definitions": {"work_of_separation_J_per_m2": "The energy to part the interface into two relaxed slabs, with the film still strained.", "shortest_distance_across_A": "The shortest distance between an atom of the substrate and one of the film.", "contact_potential_eV": "The film's work function less the substrate's, on the bare faces that join."}, "search": ["the learned potential PET-MAD, with D3's dispersion, relaxed 32 placings, and has a work of separation of 2.59 J/m² for this one", "NbN ends, before relaxing and in one cell of its face, in N, Nb at 0.9 Å, N at 2.6 Å", "TaN ends, before relaxing and in one cell of its face, in TaN, TaN at 2.2 Å"], "other_endings": [], "bonding": "shortest distance across 1.91 Å (Ta–N, the film's atom first); contacts within 1.17 times their covalent radii and 0.7 Å of both atoms' shortest: Ta–N 11.8 per nm² at 1.91–2.41 Å, Ta–Nb 2.6 per nm² at 3.00–3.24 Å", "structure": {"cell_A": [[8.618, 0.0, 0.0], [0.0, 8.844, 0.0], [0.0, 0.0, 38.4]], "symbols": "Nb N Nb N Nb N Nb N Nb N Nb N Nb N Nb N Nb N Nb N Nb N Nb N Nb N Nb N Nb N Nb N Nb N Nb N Nb N Nb N Nb N Nb N Nb N Nb N Nb N Nb N Nb N Nb N Nb N Nb N Nb N Nb N Nb N Nb N Nb N Nb N Nb N Nb N Nb N Nb N Nb N Nb N Nb N Nb N Nb N Ta N Ta N Ta N Ta N Ta N Ta N Ta N Ta N Ta N Ta N Ta N Ta N Ta N Ta N Ta N Ta N Ta N Ta N Ta N Ta N Ta N Ta N Ta N Ta N Ta N Ta N Ta N Ta N Ta N Ta N Ta N Ta N Ta N Ta N Ta N Ta N Ta N Ta N Ta N Ta N Ta N Ta N Ta N Ta N Ta N Ta N Ta N Ta N", "substrate_atoms": 90, "positions_from_the_learned_potential_A": [[8.62, 2.95, 6.9], [1.43, 1.47, 7.75], [8.62, 1.47, 9.43], [1.43, 8.84, 10.29], [0.0, 2.95, 11.99], [1.44, 1.47, 12.85], [8.62, 1.47, 14.55], [1.44, 0.01, 15.4], [8.61, 8.84, 17.13], [1.44, 1.6, 17.86], [8.62, 5.89, 6.9], [1.43, 4.42, 7.75], [8.62, 4.42, 9.43], [1.43, 2.95, 10.29], [0.0, 5.9, 11.99], [1.44, 4.42, 12.85], [8.62, 4.43, 14.55], [1.44, 2.95, 15.38], [8.62, 2.95, 17.09], [1.44, 4.29, 17.87], [8.62, 8.84, 6.9], [1.43, 7.37, 7.75], [8.62, 7.37, 9.43], [1.43, 5.9, 10.29], [0.0, 8.84, 11.99], [1.44, 7.37, 12.85], [0.0, 7.37, 14.56], [1.44, 5.89, 15.41], [8.61, 5.9, 17.14], [1.44, 7.37, 17.86], [2.87, 2.95, 6.9], [4.31, 1.47, 7.75], [2.87, 1.47, 9.43], [4.31, 8.84, 10.29], [2.87, 2.95, 11.99], [4.31, 1.47, 12.85], [2.88, 1.47, 14.55], [4.3, 0.01, 15.39], [2.88, 8.84, 17.13], [4.27, 1.44, 17.96], [2.87, 5.89, 6.9], [4.31, 4.42, 7.75], [2.87, 4.42, 9.43], [4.31, 2.95, 10.29], [2.87, 5.9, 11.99], [4.31, 4.42, 12.85], [2.88, 4.42, 14.55], [4.33, 2.95, 15.42], [2.88, 2.95, 17.08], [4.28, 4.46, 17.96], [2.87, 8.84, 6.9], [4.31, 7.37, 7.75], [2.87, 7.37, 9.43], [4.31, 5.9, 10.29], [2.87, 8.84, 11.99], [4.31, 7.37, 12.85], [2.87, 7.37, 14.56], [4.3, 5.89, 15.4], [2.88, 5.9, 17.14], [4.42, 7.38, 17.84], [5.75, 2.95, 6.9], [7.18, 1.47, 7.75], [5.74, 1.47, 9.43], [7.18, 8.84, 10.29], [5.75, 2.95, 11.99], [7.18, 1.47, 12.85], [5.75, 1.48, 14.56], [7.19, 0.0, 15.39], [5.75, 0.01, 17.1], [7.22, 1.44, 17.95], [5.75, 5.89, 6.9], [7.18, 4.42, 7.75], [5.74, 4.42, 9.43], [7.18, 2.95, 10.29], [5.75, 5.9, 11.99], [7.18, 4.42, 12.85], [5.75, 4.41, 14.56], [7.16, 2.95, 15.42], [5.75, 2.95, 17.18], [7.22, 4.46, 17.96], [5.75, 8.84, 6.9], [7.18, 7.37, 7.75], [5.74, 7.37, 9.43], [7.18, 5.9, 10.29], [5.75, 8.84, 11.99], [7.18, 7.37, 12.85], [5.75, 7.37, 14.55], [7.19, 5.89, 15.39], [5.75, 5.89, 17.11], [7.07, 7.38, 17.84], [3.58, 7.31, 31.13], [3.58, 0.68, 31.5], [3.59, 0.77, 29.2], [3.59, 7.41, 28.95], [3.58, 7.35, 26.72], [3.58, 0.7, 26.95], [3.59, 0.91, 24.66], [3.59, 7.58, 24.6], [3.59, 7.28, 22.44], [3.58, 0.66, 22.39], [3.64, 0.79, 19.79], [3.56, 7.33, 20.36], [7.89, 7.31, 31.13], [7.89, 0.68, 31.5], [7.9, 0.77, 29.2], [7.9, 7.41, 28.95], [7.89, 7.35, 26.72], [7.89, 0.7, 26.95], [7.89, 0.91, 24.66], [7.9, 7.58, 24.61], [7.89, 7.28, 22.44], [7.89, 0.66, 22.39], [7.85, 0.79, 19.8], [7.92, 7.33, 20.36], [1.43, 5.1, 31.13], [1.43, 7.32, 31.5], [1.43, 7.41, 29.2], [1.43, 5.2, 28.95], [1.42, 5.13, 26.72], [1.42, 7.33, 26.95], [1.43, 7.22, 24.67], [1.43, 4.97, 24.61], [1.43, 5.25, 22.45], [1.43, 7.44, 22.43], [1.43, 7.34, 19.82], [1.43, 5.19, 20.38], [3.58, 2.89, 31.13], [3.58, 5.11, 31.5], [3.59, 5.2, 29.2], [3.59, 2.99, 28.95], [3.58, 2.92, 26.72], [3.58, 5.12, 26.95], [3.58, 5.33, 24.65], [3.58, 3.16, 24.59], [3.58, 2.85, 22.44], [3.58, 5.09, 22.37], [3.64, 5.08, 19.79], [3.55, 2.93, 20.32], [5.74, 5.1, 31.13], [5.74, 7.32, 31.5], [5.74, 7.41, 29.2], [5.74, 5.2, 28.95], [5.73, 5.13, 26.72], [5.73, 7.33, 26.95], [5.74, 7.23, 24.69], [5.74, 4.98, 24.62], [5.74, 5.3, 22.47], [5.74, 7.47, 22.43], [5.74, 7.34, 19.65], [5.74, 5.16, 20.37], [7.89, 2.89, 31.13], [7.89, 5.11, 31.5], [7.9, 5.2, 29.2], [7.9, 2.99, 28.95], [7.89, 2.92, 26.72], [7.89, 5.12, 26.95], [7.89, 5.33, 24.65], [7.9, 3.16, 24.59], [7.9, 2.84, 22.44], [7.9, 5.09, 22.37], [7.84, 5.07, 19.8], [7.94, 2.93, 20.32], [1.43, 0.68, 31.13], [1.43, 2.89, 31.5], [1.43, 2.98, 29.2], [1.43, 0.78, 28.95], [1.42, 0.71, 26.72], [1.42, 2.91, 26.95], [1.43, 2.79, 24.7], [1.43, 0.55, 24.59], [1.43, 0.82, 22.44], [1.43, 3.01, 22.45], [1.43, 2.93, 19.65], [1.43, 0.7, 20.37], [5.74, 0.68, 31.13], [5.74, 2.89, 31.5], [5.74, 2.98, 29.2], [5.74, 0.78, 28.95], [5.73, 0.71, 26.72], [5.73, 2.91, 26.95], [5.74, 2.8, 24.68], [5.74, 0.56, 24.58], [5.74, 0.84, 22.42], [5.74, 3.1, 22.52], [5.74, 2.85, 20.4], [5.74, 0.66, 20.31]], "relaxed_positions_A": [[8.62, 2.95, 6.9], [1.43, 1.47, 7.75], [8.62, 1.47, 9.43], [1.43, 8.84, 10.29], [0.0, 2.95, 11.99], [1.44, 1.47, 12.85], [8.62, 1.47, 14.55], [1.44, 0.01, 15.39], [8.61, 8.85, 17.1], [1.44, 1.61, 17.86], [8.62, 5.89, 6.9], [1.43, 4.42, 7.75], [8.62, 4.42, 9.43], [1.43, 2.95, 10.29], [0.0, 5.9, 11.99], [1.44, 4.42, 12.85], [8.62, 4.42, 14.55], [1.44, 2.95, 15.38], [8.62, 2.95, 17.1], [1.44, 4.3, 17.82], [8.62, 8.84, 6.9], [1.43, 7.37, 7.75], [8.62, 7.37, 9.43], [1.43, 5.9, 10.29], [0.0, 8.84, 11.99], [1.44, 7.37, 12.85], [-0.0, 7.37, 14.55], [1.44, 5.89, 15.39], [8.61, 5.89, 17.1], [1.44, 7.37, 17.78], [2.87, 2.95, 6.9], [4.31, 1.47, 7.75], [2.87, 1.47, 9.43], [4.31, 8.84, 10.29], [2.87, 2.95, 11.99], [4.31, 1.47, 12.85], [2.87, 1.47, 14.55], [4.31, 0.0, 15.39], [2.88, 8.85, 17.1], [4.28, 1.43, 17.95], [2.87, 5.89, 6.9], [4.31, 4.42, 7.75], [2.87, 4.42, 9.43], [4.31, 2.95, 10.29], [2.87, 5.9, 11.99], [4.31, 4.42, 12.85], [2.87, 4.42, 14.55], [4.33, 2.95, 15.43], [2.87, 2.95, 17.1], [4.27, 4.46, 17.94], [2.87, 8.84, 6.9], [4.31, 7.37, 7.75], [2.87, 7.37, 9.43], [4.31, 5.9, 10.29], [2.87, 8.84, 11.99], [4.31, 7.37, 12.85], [2.88, 7.37, 14.55], [4.31, 5.89, 15.39], [2.88, 5.89, 17.1], [4.44, 7.37, 17.81], [5.75, 2.95, 6.9], [7.18, 1.47, 7.75], [5.74, 1.47, 9.43], [7.18, 8.84, 10.29], [5.75, 2.95, 11.99], [7.18, 1.47, 12.85], [5.75, 1.48, 14.56], [7.18, 0.0, 15.39], [5.75, -0.0, 17.09], [7.22, 1.43, 17.95], [5.75, 5.89, 6.9], [7.18, 4.42, 7.75], [5.74, 4.42, 9.43], [7.18, 2.95, 10.29], [5.75, 5.9, 11.99], [7.18, 4.42, 12.85], [5.75, 4.41, 14.56], [7.17, 2.95, 15.43], [5.75, 2.95, 17.17], [7.22, 4.46, 17.94], [5.75, 8.84, 6.9], [7.18, 7.37, 7.75], [5.74, 7.37, 9.43], [7.18, 5.9, 10.29], [5.75, 8.84, 11.99], [7.18, 7.37, 12.85], [5.75, 7.37, 14.54], [7.18, 5.89, 15.39], [5.75, 5.9, 17.09], [7.05, 7.37, 17.81], [3.59, 7.33, 31.05], [3.59, 0.7, 31.42], [3.6, 0.79, 29.13], [3.6, 7.43, 28.87], [3.59, 7.37, 26.65], [3.59, 0.72, 26.87], [3.6, 0.92, 24.58], [3.58, 7.61, 24.56], [3.59, 7.27, 22.43], [3.58, 0.64, 22.33], [3.6, 0.73, 19.79], [3.58, 7.33, 20.33], [7.9, 7.33, 31.05], [7.9, 0.7, 31.42], [7.91, 0.79, 29.13], [7.91, 7.43, 28.87], [7.9, 7.37, 26.65], [7.9, 0.72, 26.87], [7.89, 0.92, 24.58], [7.9, 7.61, 24.56], [7.89, 7.27, 22.43], [7.9, 0.64, 22.33], [7.88, 0.73, 19.79], [7.91, 7.33, 20.33], [1.44, 5.12, 31.05], [1.44, 7.34, 31.42], [1.44, 7.43, 29.13], [1.44, 5.22, 28.87], [1.43, 5.16, 26.65], [1.43, 7.35, 26.87], [1.43, 7.19, 24.64], [1.43, 4.93, 24.54], [1.43, 5.24, 22.42], [1.43, 7.41, 22.4], [1.43, 7.33, 19.69], [1.43, 5.15, 20.33], [3.59, 2.91, 31.05], [3.59, 5.13, 31.42], [3.6, 5.22, 29.13], [3.6, 3.01, 28.87], [3.59, 2.94, 26.65], [3.59, 5.14, 26.87], [3.59, 5.34, 24.51], [3.58, 3.2, 24.57], [3.6, 2.84, 22.45], [3.59, 5.06, 22.26], [3.62, 5.08, 19.8], [3.58, 2.88, 20.3], [5.75, 5.12, 31.05], [5.75, 7.34, 31.42], [5.75, 7.43, 29.13], [5.75, 5.22, 28.87], [5.74, 5.16, 26.65], [5.74, 7.35, 26.87], [5.74, 7.21, 24.62], [5.74, 4.93, 24.57], [5.74, 5.31, 22.44], [5.74, 7.49, 22.32], [5.74, 7.34, 19.72], [5.74, 5.18, 20.34], [7.9, 2.91, 31.05], [7.9, 5.13, 31.42], [7.91, 5.22, 29.13], [7.91, 3.01, 28.87], [7.9, 2.94, 26.65], [7.9, 5.14, 26.87], [7.89, 5.34, 24.51], [7.9, 3.2, 24.57], [7.89, 2.84, 22.45], [7.9, 5.06, 22.26], [7.87, 5.09, 19.8], [7.9, 2.88, 20.3], [1.44, 0.7, 31.05], [1.44, 2.91, 31.42], [1.44, 3.0, 29.13], [1.44, 0.8, 28.87], [1.43, 0.73, 26.65], [1.43, 2.93, 26.87], [1.43, 2.78, 24.6], [1.43, 0.5, 24.56], [1.43, 0.82, 22.45], [1.43, 3.0, 22.28], [1.43, 2.93, 19.81], [1.43, 0.71, 20.35], [5.75, 0.7, 31.05], [5.75, 2.91, 31.42], [5.75, 3.0, 29.13], [5.75, 0.8, 28.87], [5.74, 0.73, 26.65], [5.74, 2.93, 26.87], [5.74, 2.78, 24.59], [5.74, 0.49, 24.53], [5.74, 0.85, 22.38], [5.74, 3.16, 22.48], [5.74, 2.76, 20.4], [5.74, 0.62, 20.27]], "largest_force_eV_per_A": 0.076}, "run_times": ["structure search with the learned potential PET-MAD and D3 (186 atoms): 306 s on 16 vCPUs (AMD EPYC).", "r²SCAN+rVV10 relaxation of a slab in our DFT code, 3 runs (90 to 186 atoms): 149 to 506 s each on 16 vCPUs (AMD EPYC, Intel Xeon).", "r²SCAN+rVV10 single point of a slab in our DFT code, 3 runs (90 to 186 atoms): 36 to 389 s each on 16 vCPUs (Intel Xeon)."]}